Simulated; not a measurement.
{"formula": "ScSbO4", "space_group": "I4_1md", "property": "band gap under pressure", "method": {"name": "r²SCAN, from cells of slightly less and more volume with the shape and atoms relaxed, at 0 K", "program": "dft", "known_error": "In our tests of r²SCAN on nine mostly stiff crystals without moments, the gap's dE/d ln V was on average 1.0 eV from the measured one and its dE/dP 7 meV per GPa, though a soft crystal's error per GPa can be many times that."}, "notes": ["The slopes leave out spin–orbit coupling, which can change them.", "The remaining notes are on the crystal's structure and ground state.", "The gap in r²SCAN is typically 20 to 30% too narrow, by our tests."], "values": {"gap_slope_with_pressure_meV_per_GPa": 38.0, "gap_slope_with_log_volume_eV": -7.23, "least_direct_gap_slope_with_log_volume_eV": -7.23, "hydrostatic_bulk_modulus_GPa": 190}, "structure": {"cell": {"a": 6.675, "c": 6.382}, "sites": [["Sc", "4a", 0, 0, 0], ["Sb", "4a", 0, 0, 0.4827], ["O", "8b", 0, 0.1926, 0.7264], ["O", "8b", 0, 0.1941, 0.2566]], "relaxed_in": "r²SCAN", "starting_structure": "a calculated one from the Open Quantum Materials Database"}, "ground_state": {"method": "r²SCAN", "program": "dft", "energy_above_hull_meV_per_atom": 23, "band_gap_eV": 2.0, "band_gap_with_spin_orbit_eV": 2.0, "magnetic_order": "none"}, "notes_on_the_results": {"notes": ["With 2% less and more volume (steps of 0.02 in ln V), and the shape and atoms relaxed, the pressure changes by +3.99 and −3.62 GPa, which is a bulk modulus of 190 GPa. Each 1% of volume changes a by 0.38% and c by 0.23%.", "The r²SCAN gap changes by +149 meV when squeezed and by −140 meV when stretched, so dE/d ln V is −7.23 eV and dE/dP is 38.0 meV per GPa.", "The gap stays direct, so the least direct gap has nearly the same slope.", "The remaining notes are on the crystal's structure and ground state.", "The crystal lies 23 meV per atom above another structure of this formula, one from OQMD in space group P2_1/c."]}, "run_times": {"this_property": ["r²SCAN relaxation in a fixed cell, 5 runs (12 atoms, 256 k-points): from 8 s (1 step) to 13 s (5 steps) on 16 vCPUs (AMD EPYC), summing to 50 s.", "r²SCAN single point with band energies, 3 runs (12 atoms, 4×4×4 k-mesh, bands at 38 k-points): 10 to 12 s each on 4 vCPUs, summing to 33 s.", "Together these used 16 vCPU-minutes."]}}